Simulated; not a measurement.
{"formula": "Tl4PaS4", "space_group": "C2/m", "property": "refractive index and optical absorption", "method": {"name": "r²SCAN+rVV10 by independent particles, moved to HSE06's gap, without excitons, local fields, phonons or spin–orbit coupling", "program": "dft", "known_error": "In our test on PbTe, whose gap spin–orbit coupling nearly closes, this method falsely made it a solar cell of 28% efficiency."}, "notes": ["Spin–orbit coupling, which is left out, splits a partly filled f shell, and may change the gap and this spectrum markedly.", "The onsets share the error of HSE06's gap. We have no test on such magnets, and in our tests on four magnetic dioxides of actinides HSE06 missed the measured gap by 0.3 eV on average.", "The remaining notes are on the crystal's structure and ground state.", "Few compounds of Pa have been made, so a missing competing phase is likelier than usual.", "A partly filled 5f shell has several states in r²SCAN, and a calculation can end in one that is up to 0.1 eV per atom above the lowest, with another gap and another ranking of the magnetic orders.", "r²SCAN puts the filled 5f levels of protactinium too high and the empty ones too low, so the real gap may be much wider than r²SCAN's.", "The ground state's two gaps alone don't show whether spin–orbit coupling has inverted the bands.", "With spin–orbit coupling a gap in r²SCAN+rVV10 is usually too narrow, unless the bands are inverted, so it needn't be nearer the real one than the gap without.", "r²SCAN+rVV10 can choose the wrong magnetic order, or give one to a crystal that really has none."], "caution": "Some of these results are doubtful; see the notes after them.", "structure": {"cell": {"a": 13.788, "b": 4.124, "c": 10.422, "beta": 121.49}, "sites": [["Tl", "4i", 0.1892, 0, 0.7595], ["Tl", "4i", 0.4178, 0, 0.6011], ["Pa", "2a", 0, 0, 0], ["S", "4i", 0.1713, 0, 0.2926], ["S", "4i", 0.394, 0, 0.0563]], "relaxed_in": "r²SCAN+rVV10", "starting_structure": "a guess, made by putting other elements into another crystal's structure, and relaxing or resizing it with learned potentials"}, "values": {"refractive_index_at_long_wavelengths": 2.72, "electronic_permittivity": 7.41, "refractive_index_at_589_nm": 2.78, "refractive_index_at_589_nm_by_polarisation": {"at 8° from b": 2.73, "at 48° from c": 2.79, "at 18° from a": 2.84}, "birefringence_at_long_wavelengths": 0.009, "birefringence_at_589_nm": 0.111, "abbe_number": null, "onset_of_direct_absorption_at_1_per_μm_eV": 1.6, "onset_above_band_gap_eV": 0.05, "onset_of_direct_absorption_at_10_per_μm_eV": 3.82, "direct_absorption_at_589_nm_per_μm": 3.2, "efficiency_of_an_ideal_solar_cell_0.5_μm_thick_by_direct_absorption_percent": 27.5}, "ground_state": {"method": "r²SCAN+rVV10", "program": "dft", "energy_above_hull_meV_per_atom": 0, "magnetic_order": "antiferromagnetic"}, "notes_on_the_results": {"notes": ["Spin–orbit coupling takes much of r²SCAN+rVV10's gap, so this spectrum, which lacks it, may be far from the real one.", "Every transition is moved up by 1.18 eV, which makes the least direct gap 1.59 eV, as in HSE06. The band gap in HSE06 is 1.55 eV, and without phonons nothing is absorbed between the two.", "The transition across r²SCAN+rVV10's least direct gap is forbidden or nearly so: its Kane energy 2|p|²/m is under 0.01 eV. The first transition at that point whose mean Kane energy is 1 eV or more lies 2.34 eV higher.", "The polarisations' onsets lie close together: their spread, from where one reaches 1 per μm to where all do, is 0.06 eV.", "Up to 9 eV, the mean ε₂, smoothed by 0.1 eV, has peaks of 1.4 at 1.8 eV and 16 at 5.3 eV.", "Light of 589 nm lies above the direct gap, so the index there is the real part of a complex one, which we haven't tested and which can change fast with the wavelength. The mean index rises by 0.1024 from 656 to 486 nm, for an Abbe number of 17.4, which doesn't count, since the crystal absorbs at or near those wavelengths.", "Sunlight (AM1.5G) offers 27.3 mA/cm² above the band gap of 1.55 eV, of which a film 500 nm thick on a mirror, with no reflection at its front, absorbs 24.0. With only the radiative loss of a perfect absorber with that gap, a film's efficiency would be 27.5%. That is as uncertain as the absorption near the edge.", "The shift exceeds the gap that it corrects, so the strength of the absorption near the edge is uncertain. Where that absorption is strong, the index is uncertain too, even at long wavelengths. In a magnet one shift for all transitions is crude, and those within an ion's own shell, which colour many such crystals, are missing. Local fields would lower the index and the absorption most for light polarised perpendicular to its layers. In our tests on four layered semiconductors, that index less the one within the layers was 0.2 to 0.6 too high, so a large birefringence may be half the real one, and a small one many times too small or of the wrong sign. With Tl and Pa, spin–orbit coupling could lower the edge by anything from almost nothing to about 1.2 eV, and no value from this spectrum is corrected for that. If p, d or f levels of Tl and Pa form a band edge, spin–orbit coupling mixes them, which can brighten a weak or forbidden transition, though not one that parity forbids. r²SCAN+rVV10 misplaces the f levels of Pa, so the transitions from or to them are unreliable.", "The remaining notes are on the crystal's structure and ground state.", "The ground state's moments on protactinium are the spins alone, without the orbital moments that spin–orbit coupling brings. The real moments on protactinium, and their order, may be quite different, or they may vanish.", "Against the structure on which the magnetic orders were first compared, the lowest one's relaxation strains the crystal by up to 2.9% and shifts atoms by up to 0.04 Å."]}, "run_times": {"this_property": ["HSE06 single point with band energies, with its SCF unconverged, 2 runs (18 atoms, 18 k-points, bands at 11 k-points, spin-polarised): 2.5 to 3.4 min each on 32 vCPUs (Intel Xeon).", "PBEsol+U single point, with its SCF unconverged (18 atoms, 6 k-points, spin-polarised): 2.3 min on 4 vCPUs (Intel Xeon).", "PBEsol+U single point, 2 runs (18 atoms, 6 k-points, spin-polarised): 18 s to 7.6 min each on 4 vCPUs (Intel Xeon).", "PBEsol+U search for the lowest filling of the orbitals (18 atoms, 6 k-points, spin-polarised, light settings): 5.2 min on 4 vCPUs (Intel Xeon).", "HSE06 single point with band energies (18 atoms, 18 k-points, bands at 11 k-points, spin-polarised): 11 min on 32 vCPUs (Intel Xeon).", "r²SCAN+rVV10 single point with independent-particle optics, 2 runs (18 atoms, 80 k-points, spin-polarised): 4.6 min (1 k-point for the optics, 48 empty bands) and 55 min (114 empty bands, k·p interpolation between the k-points) on 16 vCPUs (Intel Xeon).", "Together these used 26 vCPU-hours."]}}